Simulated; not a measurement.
{"material": "amorphous SiO₂/largely crystalline HfO₂ with an oxide layer of 50% Nd and 50% U, at 3.6×10¹⁴ cations/cm²", "family": "thinner and thicker dipole layers between amorphous silica and largely crystalline hafnia", "design": {"dopant": "U", "codopant": "Nd", "share": 50, "cations": 4}, "added_cations_1e14_per_cm2": {"Nd": 1.81, "U": 1.81}, "method": "Learned potentials made this structure. NEP89 quenched the two films, and PET-MAD relaxed them, and then, with every mass set to 25 u, melted the middle of the stack at 5000 K, held it at 3200 K for 4.5 ps, cooled it to 1400 K in 9 ps and then to 100 K, and relaxed it. r²SCAN in our DFT code at 500 eV (PAW, Γ point, dipole correction) then relaxed it for up to 12 steps, towards 0.12 eV/Å. Atoms tagged 0 stayed where the potentials put them, and those tagged 2 moved as one body. The undoped stacks' and crystalline oxides' values were calculated beforehand in our DFT code, with the same PAW files. A threshold shift is the vacuum step of a blank, which is the same stack with a layer of HfO₂, less this stack's. The learned potential is poor for open 4f shells, so it melted La in place of Nd, and only the DFT relaxation tells the two apart. There Nd is trivalent, with its 4f electrons held in the core, so their levels are left out of the gap. The blank's layer has as many cations as this one. What HSE06 adds to the blank is taken from a blank with eight. No cell was tested for whether bonds still join the silica to the hafnia.", "check_against_measurements": "At this dose the method failed its check. With La, Al and Y, mean shifts from the blank were 0.165 V off, where predicting no shift gives 0.166, though the three came out in the measured order. From the stack with no layer, which wasn't the check's zero, they were 0.05 V off. The measured values were interpolated or scaled from other doses, and the other elements and quantities are unchecked at this one. No measured shift was compared for Nd. No measured shift was compared for U.", "limits": "There is no silicon channel, gate metal or fixed charge, and the layer was put at the interface by hand. The potentials have no explicit long-range electrostatics. PET-MAD's energies favour large dipoles more than r²SCAN's do, so it probably exaggerates differences between layers. The slab's free faces can set its gap. The melt's height is fixed by an assumed volume for each oxide, which the added thickness mostly repeats.", "note": "This is one small glass. Its step scatters from glass to glass by 0.6 to 1.2 V, depending on the layer, so only the mean of many is a prediction. A state's shares are as our DFT code divides it among the atoms, and another division would give other shares.", "caution": "Some of these results are doubtful; see the notes after them.", "zero_of_the_shifts": "The blank only adds HfO₂ to HfO₂, which should shift nothing, yet its vacuum step lies 0.21 ± 0.05 V from that of the stack with no layer, for an unknown cause. So the zero of these shifts is unsure by about that much, and those from the blank were mostly more negative than the measured ones.", "threshold_shift_of_all_cells_V": {"mean": -0.228, "standard_error": 0.063, "cells": 125, "mean_from_the_stack_with_no_layer": -0.016}, "r2SCAN": {"vacuum_step_hafnia_less_silica_eV": -0.686, "slab_gap_eV": 1.869, "highest_filled_state_shares": {"O": 0.95, "Si": 0.0, "Hf": 0.04, "U": 0.01, "Nd": 0.0}, "lowest_empty_state_shares": {"O": 0.11, "Si": 0.0, "Hf": 0.01, "U": 0.88, "Nd": 0.0}, "threshold_shift_V": -1.2, "largest_force_left_eV_per_angstrom": 0.054, "dopants": {"Nd": {"effective_coordination_number": 6.25, "oxygen_bond_angstrom": 2.442, "share_of_its_oxygens_on_Si": 0.47, "share_of_its_oxygens_on_Hf": 0.6}, "U": {"effective_coordination_number": 3.71, "oxygen_bond_angstrom": 1.973, "share_of_its_oxygens_on_Si": 0.33, "share_of_its_oxygens_on_Hf": 0.33}}, "Si_O_Si_bridges": 42, "oxygens_on_one_Si": 13, "O_O_bonds": 0}, "structure_from_the_learned_potentials": {"cell_angstrom": [10.5, 10.5, 29.0], "elements": "O O Si O Si Si Si O O O O Si O O O O O O O Si O Si O Si O Si Si O O Si O Si O O O O O Si O O Si O Si Si O O Si O O O O Si Si O O O Si O Si O O O O O O O O Si O Si Si O Hf O O Hf O Hf O O Hf O Hf O O O O O Hf Hf O O Hf O O O O Hf O O Hf O O O O O O O Hf Hf O O O O Hf O Hf O Hf Hf O O Hf Hf Hf O O Hf O O Hf O Hf O O O O Hf O Hf O O O O U Nd O O O Nd U O O O O O O", "tags": "0111000110110110100101010110110110111100010001011111101100011000100111012211111112222121122112112121121111221221212222211222112122222111221121211111111111111", "positions_angstrom": [[1.367, 3.552, 9.255], [0.788, 5.319, 11.158], [6.94, 4.791, 9.798], [0.267, 1.344, 16.863], [2.68, 0.043, 7.46], [1.785, 3.06, 7.758], [7.221, 2.867, 6.144], [4.304, 3.962, 13.819], [8.962, 9.575, 11.217], [1.906, 1.447, 7.692], [6.751, 8.306, 11.305], [3.696, 7.853, 12.435], [5.672, 4.278, 8.847], [5.112, 7.038, 12.798], [2.985, 3.933, 11.511], [3.459, 10.0, 8.806], [10.171, 9.532, 17.991], [0.466, 3.497, 6.833], [2.461, 7.602, 8.785], [0.416, 0.687, 15.373], [6.526, 1.433, 5.742], [8.945, 5.661, 13.835], [8.234, 2.994, 7.496], [7.431, 9.675, 10.8], [9.153, 5.465, 6.766], [3.697, 3.006, 12.67], [5.964, 1.417, 12.466], [6.089, 9.77, 6.976], [6.689, 0.437, 11.432], [6.601, 6.898, 12.056], [8.081, 5.749, 9.084], [0.037, 9.365, 11.084], [0.675, 0.09, 11.929], [5.876, 3.805, 6.356], [0.294, 1.649, 14.072], [0.441, 7.952, 11.719], [4.787, 2.222, 11.719], [1.52, 3.887, 10.839], [10.291, 7.312, 8.079], [7.688, 7.738, 7.554], [4.943, 3.433, 7.667], [6.382, 6.78, 17.737], [8.811, 6.591, 7.887], [9.366, 3.856, 6.613], [3.839, 0.305, 6.312], [3.788, 8.399, 10.929], [5.399, 0.698, 6.708], [0.86, 2.7, 11.668], [8.91, 4.275, 13.003], [2.96, 1.791, 13.49], [2.529, 6.718, 12.557], [0.952, 6.525, 12.228], [8.191, 3.131, 12.121], [5.242, 8.067, 8.766], [7.712, 3.608, 10.634], [10.497, 6.285, 13.55], [3.756, 8.474, 9.338], [8.5, 3.417, 5.224], [6.584, 8.789, 8.144], [3.497, 9.023, 13.474], [8.978, 5.645, 15.445], [1.533, 9.385, 7.163], [3.312, 3.668, 7.457], [7.314, 9.8, 9.192], [5.485, 0.731, 13.817], [0.505, 9.265, 9.556], [5.182, 1.82, 7.899], [6.702, 8.319, 16.624], [6.943, 2.618, 13.023], [0.136, 1.531, 12.467], [1.046, 8.33, 8.342], [9.101, 1.801, 12.024], [8.359, 9.671, 22.242], [4.861, 0.607, 23.769], [7.882, 6.672, 13.04], [4.738, 0.283, 18.297], [1.316, 9.495, 20.061], [4.815, 5.424, 18.405], [4.875, 1.699, 19.791], [3.05, 9.441, 18.132], [10.043, 3.074, 19.634], [10.106, 5.539, 21.96], [1.354, 4.42, 22.246], [3.109, 0.283, 21.957], [3.107, 5.531, 21.951], [7.232, 9.899, 15.974], [10.109, 0.288, 21.949], [10.059, 4.462, 18.162], [1.401, 5.543, 18.57], [6.608, 7.007, 23.342], [1.356, 0.605, 23.77], [1.297, 4.224, 20.161], [3.611, 0.207, 14.536], [1.354, 3.048, 23.72], [8.166, 1.978, 15.958], [4.738, 4.565, 16.535], [4.853, 3.049, 23.724], [8.395, 5.803, 17.588], [3.106, 3.005, 21.764], [9.712, 10.091, 15.324], [6.664, 2.881, 19.507], [8.356, 5.859, 23.776], [3.04, 1.446, 18.115], [1.319, 6.973, 19.943], [2.993, 4.218, 18.334], [1.781, 10.303, 15.446], [10.107, 8.262, 21.763], [6.607, 8.26, 21.759], [6.643, 8.022, 19.657], [10.108, 7.009, 23.348], [4.858, 5.858, 23.765], [8.418, 6.845, 19.365], [10.109, 3.012, 21.762], [8.31, 3.948, 20.227], [3.108, 7.004, 23.339], [3.108, 8.257, 21.755], [10.109, 1.756, 23.344], [6.609, 0.288, 21.952], [6.609, 1.754, 23.347], [3.055, 2.755, 19.646], [1.14, 1.729, 19.664], [8.359, 0.606, 23.77], [1.358, 9.671, 22.241], [3.108, 1.754, 23.348], [10.058, 8.19, 19.566], [3.128, 6.665, 18.12], [8.357, 8.301, 23.715], [3.159, 8.079, 19.632], [4.857, 8.299, 23.713], [8.36, 3.047, 23.717], [4.857, 4.416, 22.245], [6.609, 5.535, 21.954], [8.358, 4.423, 22.247], [4.546, 0.662, 16.215], [6.306, 9.223, 18.016], [8.335, 9.291, 20.11], [1.36, 8.299, 23.714], [4.859, 9.67, 22.241], [5.552, 7.888, 15.581], [1.416, 0.224, 18.342], [1.36, 5.858, 23.771], [6.906, 4.3, 18.053], [6.603, 3.009, 21.766], [4.85, 9.457, 20.075], [8.39, 0.5, 17.157], [10.484, 7.959, 15.756], [10.498, 6.887, 17.728], [6.387, 5.261, 14.697], [6.425, 1.52, 17.86], [5.924, 2.67, 15.647], [4.69, 5.929, 14.944], [8.263, 7.761, 16.63], [4.994, 4.166, 20.013], [4.922, 6.911, 19.891], [2.974, 6.476, 15.24], [6.331, 5.722, 10.989], [8.725, 1.693, 18.899]]}, "structure_after_r2SCAN": {"cell_angstrom": [10.5, 10.5, 29.0], "elements": "O O Si O Si Si Si O O O O Si O O O O O O O Si O Si O Si O Si Si O O Si O Si O O O O O Si O O Si O Si Si O O Si O O O O Si Si O O O Si O Si O O O O O O O O Si O Si Si O Hf O O Hf O Hf O O Hf O Hf O O O O O Hf Hf O O Hf O O O O Hf O O Hf O O O O O O O Hf Hf O O O O Hf O Hf O Hf Hf O O Hf Hf Hf O O Hf O O Hf O Hf O O O O Hf O Hf O O O O U Nd O O O Nd U O O O O O O", "tags": "0111000110110110100101010110110110111100010001011111101100011000100111012211111112222121122112112121121111221221212222211222112122222111221121211111111111111", "positions_angstrom": [[1.367, 3.552, 9.255], [0.699, 5.39, 11.046], [6.943, 4.771, 9.771], [-0.113, 1.103, 16.761], [2.68, 0.043, 7.46], [1.785, 3.06, 7.758], [7.221, 2.867, 6.144], [4.232, 3.678, 13.73], [8.928, 9.538, 11.213], [1.906, 1.447, 7.692], [6.747, 8.217, 11.249], [3.634, 7.781, 12.392], [5.672, 4.278, 8.847], [5.037, 6.956, 12.736], [2.857, 3.899, 11.492], [3.459, 10.0, 8.806], [9.808, 9.238, 17.793], [0.466, 3.497, 6.833], [2.461, 7.602, 8.785], [0.066, 0.512, 15.246], [6.526, 1.433, 5.742], [8.862, 5.549, 13.739], [8.234, 2.994, 7.496], [7.395, 9.621, 10.802], [9.153, 5.465, 6.766], [3.527, 2.844, 12.545], [5.785, 1.348, 12.392], [6.089, 9.77, 6.976], [6.562, 0.299, 11.473], [6.53, 6.84, 12.023], [8.081, 5.749, 9.084], [0.008, 9.393, 11.072], [0.632, 0.168, 11.837], [5.876, 3.805, 6.356], [0.016, 1.589, 14.034], [0.434, 8.017, 11.774], [4.599, 2.065, 11.566], [1.395, 3.924, 10.826], [10.291, 7.312, 8.079], [7.688, 7.738, 7.554], [4.943, 3.433, 7.667], [5.957, 6.551, 17.548], [8.811, 6.591, 7.887], [9.366, 3.856, 6.613], [3.839, 0.305, 6.312], [3.782, 8.403, 10.921], [5.399, 0.698, 6.708], [0.615, 2.838, 11.69], [8.798, 4.177, 12.911], [2.651, 1.676, 13.273], [2.472, 6.646, 12.451], [0.88, 6.537, 12.178], [8.068, 3.036, 12.029], [5.242, 8.067, 8.766], [7.688, 3.54, 10.53], [10.386, 6.232, 13.46], [3.756, 8.474, 9.338], [8.5, 3.417, 5.224], [6.584, 8.789, 8.144], [3.377, 8.934, 13.429], [8.884, 5.537, 15.34], [1.533, 9.385, 7.163], [3.312, 3.668, 7.457], [7.314, 9.8, 9.192], [5.21, 0.775, 13.766], [0.505, 9.265, 9.556], [5.182, 1.82, 7.899], [6.305, 8.051, 16.512], [6.774, 2.563, 12.88], [0.002, 1.554, 12.417], [1.046, 8.33, 8.342], [8.963, 1.703, 11.924], [7.93, 9.401, 22.078], [4.432, 0.336, 23.605], [7.761, 6.578, 13.05], [4.331, 0.062, 18.15], [0.894, 9.223, 19.898], [4.34, 5.189, 18.242], [4.455, 1.456, 19.638], [2.643, 9.198, 17.968], [9.639, 2.812, 19.483], [9.677, 5.269, 21.796], [0.925, 4.15, 22.082], [2.68, 0.013, 21.793], [2.678, 5.26, 21.787], [6.876, 9.696, 15.838], [9.68, 0.018, 21.785], [9.632, 4.21, 18.015], [0.969, 5.295, 18.426], [6.179, 6.736, 23.178], [0.927, 0.335, 23.606], [0.871, 3.957, 19.993], [3.292, 0.137, 14.407], [0.925, 2.777, 23.556], [7.846, 1.762, 15.876], [4.36, 4.299, 16.405], [4.424, 2.778, 23.56], [8.014, 5.546, 17.434], [2.677, 2.734, 21.6], [9.368, 9.92, 15.134], [6.232, 2.668, 19.349], [7.926, 5.589, 23.612], [2.622, 1.195, 17.976], [0.902, 6.701, 19.813], [2.566, 3.975, 18.181], [1.455, 10.162, 15.257], [9.678, 7.992, 21.599], [6.178, 7.99, 21.595], [6.222, 7.764, 19.506], [9.679, 6.739, 23.184], [4.428, 5.587, 23.601], [7.981, 6.574, 19.206], [9.68, 2.742, 21.598], [7.895, 3.66, 20.058], [2.679, 6.734, 23.174], [2.678, 7.986, 21.591], [9.68, 1.485, 23.18], [6.18, 0.017, 21.788], [6.179, 1.483, 23.183], [2.627, 2.504, 19.491], [0.735, 1.466, 19.535], [7.93, 0.335, 23.606], [0.928, 9.4, 22.077], [2.679, 1.483, 23.184], [9.645, 7.916, 19.408], [2.684, 6.429, 17.96], [7.928, 8.03, 23.551], [2.737, 7.835, 19.472], [4.428, 8.028, 23.549], [7.93, 2.777, 23.553], [4.428, 4.145, 22.081], [6.179, 5.265, 21.79], [7.929, 4.152, 22.083], [4.191, 0.55, 16.091], [5.92, 8.995, 17.863], [7.917, 9.029, 19.925], [0.931, 8.029, 23.55], [4.43, 9.399, 22.077], [5.205, 7.701, 15.41], [1.008, -0.026, 18.212], [0.931, 5.588, 23.607], [6.553, 4.04, 17.864], [6.174, 2.738, 21.602], [4.43, 9.204, 19.905], [7.99, 0.241, 17.043], [10.049, 7.792, 15.698], [10.073, 6.648, 17.634], [6.244, 5.012, 14.786], [6.059, 1.28, 17.743], [5.652, 2.484, 15.556], [4.512, 5.675, 14.816], [7.87, 7.538, 16.502], [4.585, 3.922, 19.83], [4.498, 6.66, 19.722], [2.8, 6.21, 15.049], [6.306, 5.65, 10.973], [8.402, 1.372, 18.728]]}, "notes_on_the_results": {"known_limit": "Where our DFT code holds a lanthanide's 4f shell in the core, it uses pslibrary's PAW files with an added f projector. That projector was set by agreement with VASP, so a repeat in VASP isn't wholly independent. "}, "run_times": ["melt and quench of 2 cells with the learned potential PET-MAD, 64 runs (157 atoms): 1,991 to 5,179 s each on 4 vCPUs (AMD EPYC, Intel Xeon).", "r²SCAN relaxation in our DFT code, 126 runs (157 atoms): 367 to 2,082 s each on 16 vCPUs (AMD EPYC, Intel Xeon).", "HSE06 single point in our DFT code, 4 runs (157 atoms): 545 to 947 s each on 16 vCPUs (AMD EPYC)."]}